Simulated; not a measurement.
{"formula": "CeNi2Al3", "space_group": "P6/mmm", "property": "sound speeds, the Debye temperature, and rough estimates of the thermal conductivity", "method": {"name": "Christoffel's equation for sound, starting from the crystal as relaxed in BEEF-vdW", "program": "VASP 6.6.1", "run_in": "BEEF-vdW", "by_quantity": ["Debye temperature, longitudinal speed of sound, transverse speed of sound: BEEF-vdW, from the elastic constants"], "in_general": "The elastic constants, from strained cells in the ground state's own method, give the speeds and the Debye temperature. Cahill's model gives the conductivity of a glass, and Slack's formula a rough one for the crystal, with no scattering calculated and the anharmonicity guessed from Poisson's ratio. In our test on 51 measured crystals, with r²SCAN's elastic constants, Slack's was typically off by a factor of 2.6, either way. The ground state's own program gives the stresses. Our own scripts fit the elastic constants to them, and apply the published formulas."}, "values": {"longitudinal_sound_speed_of_a_polycrystal_in_km/s": 5.97, "shear_sound_speed_of_a_polycrystal_in_km/s": 3.53, "Debye_mean_of_the_sound_speeds_in_km/s": 3.91, "highest_sound_speed_in_any_direction_in_km/s": 6.13, "lowest_sound_speed_in_any_direction_in_km/s": 3.38, "acoustic_impedance_of_a_polycrystal_in_MRayl": 34.0, "Debye_temperature_from_the_elastic_constants_in_K": 458, "least_lattice_thermal_conductivity_at_300_K_by_Cahill's_model_in_W/(m_K)": 0.98, "lattice_thermal_conductivity_at_300_K_by_Slack's_formula_in_W/(m_K)": null}, "structure": {"cell": {"a": 5.304, "c": 4.056}, "sites": [["Ce", "1a", 0, 0, 0], ["Ni", "2c", "1/3", "2/3", 0], ["Al", "3g", 0.5, 0, 0.5]], "relaxed_in": "BEEF-vdW", "starting_structure": "a calculated one from the Materials Project"}, "notes_on_the_results": {"notes": ["Sound, from the elastic constants by VASP's BEEF-vdW: in a polycrystal 5.97 km/s lengthwise and 3.53 in shear, from a bulk modulus of 108 GPa, a shear modulus of 71.0 GPa and a density of 5.69 g/cm³. Its acoustic impedance is 34.0 MRayl.", "The three waves' speeds in km/s are 5.79, 3.74 and 3.42 along a; 6.01, 3.74 and 3.74 along c. Over all directions they range from 3.38 to 6.13.", "Debye temperature: 458 K, from a mean speed of 3.91 km/s, which is over the single crystal's directions and weights the slowest waves most.", "Cahill's model gives 0.98 W/(m K) at 300 K for the conductivity that its lattice would have as a glass, which is roughly the least that it could have.", "In BEEF-vdW it is a metal, whose electrons carry and scatter heat, so Slack's estimate is left out."]}, "run_times": {"this_calculation": ["The learned potential PET-OMat, finite-difference Hessian to precondition DFT's relaxation, 4 runs (6 atoms): 1 to 14 s each on 4 vCPUs (Intel Xeon), summing to 27 s.", "VASP, BEEF-vdW relaxation in a fixed cell for the elastic constants, 4 runs (6 atoms, 2,873 k-points): from 15 min (1 step) to 89 min (3 steps) on 16 vCPUs (AMD EPYC), summing to 2.9 h.", "Together these used 47 vCPU-hours."]}}